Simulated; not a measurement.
{"formula": "InPuF6", "space_group": "Fm-3m", "property": "effective masses", "method": {"name": "r²SCAN without spin–orbit coupling or phonons, as the bare bands' conductivity masses, averaged over each edge's carriers at 300 K", "program": "The DFT code and BoltzTraP2 26.3.1"}, "notes": ["The distance to the next band is the least at one k-point, among the states within 0.1 eV of the edge.", "The masses are averaged over magnetic domains.", "A density-of-states mass is that of one band with both spins which would hold as many carriers.", "The moments are held in their order, which a real crystal may have lost at 300 K. Another order, even of nearly the same energy, can halve or double a heavy mass.", "Values are capped at 50 mₑ. A heavier mass is only rough, and the interpolation's noise can make it far too light.", "In reality an actinide's 5f bands are much changed by spin–orbit coupling and by correlation, which are left out, so the figures for any edge that is made of them are only a rough guide.", "Coordinates of k are in the reciprocal axes of the conventional cell.", "The remaining notes are on the crystal's structure and ground state.", "A partly filled 5f shell has several states in r²SCAN, and a calculation can end in one that is up to 0.1 eV per atom above the lowest, with another gap and another ranking of the magnetic orders.", "r²SCAN puts the filled 5f levels of plutonium too high and the empty ones too low, so the real gap may be much wider than r²SCAN's, as it was by 1.5 to 2 eV in our tests of three dioxides.", "r²SCAN can choose the wrong magnetic order, or give one to a crystal that really has none."], "caution": "Some of these results are doubtful; see the notes after them.", "values": {"electron_mass_mₑ": 6.5, "electron_density_of_states_mass_mₑ": 7.6, "effective_density_of_conduction_states_at_300_K_per_cm3": 5.2e+20, "conduction_bottom_at": "near k = (0.5, 0.5, 0)", "distance_to_the_next_conduction_band_of_its_spin_eV": 0.05, "distance_to_the_conduction_bottom_of_the_other_spin_eV": 0.61, "hole_mass_mₑ": "over 50", "hole_density_of_states_mass_mₑ": 35, "effective_density_of_valence_states_at_300_K_per_cm3": 5.3e+21, "valence_top_at": "W", "distance_to_the_next_valence_band_of_its_spin_eV": 0.23, "distance_to_the_valence_top_of_the_other_spin_eV": "over 3"}, "structure": {"cell": {"a": 8.732}, "sites": [["In", "4a", 0, 0, 0], ["Pu", "4b", 0.5, 0.5, 0.5], ["F", "24e", 0.2377, 0, 0]], "relaxed_in": "r²SCAN", "starting_structure": "a calculated one from the Alexandria database"}, "ground_state": {"method": "r²SCAN", "program": "dft", "energy_above_hull_meV_per_atom": 97, "magnetic_order": "ferromagnetic", "kind_of_order_is_decided_in_this_method": false}, "notes_on_the_results": {"notes": ["The valence band comes within 0.02 eV of its top at a point near k = (0.5, 0.5, 0) too.", "Holes, whose edge lies at W: 2000 mₑ in all directions. Their band comes within 0.02 eV of that edge at a point near k = (0.5, 0.5, 0), where the gap counts as direct. Their density-of-states mass, that of one band with both spins which would hold as many carriers as all their valleys do, is 35.4 mₑ. At the edge's own wavevector, the next band of its spin lies 0.27 eV lower. Among the states within 0.1 eV of the edge, that vertical distance falls to about 0.23 eV. The other spin's edge lies about 4.98 eV lower.", "HSE06 puts the conduction bottom at Γ, so the electrons' masses may differ from these.", "HSE06 puts the valence top at Γ, so the holes' masses may differ from these.", "The gap of these bands, 1.20 eV, is well under HSE06's, 3.46, so their edges may be other states than the real ones, or have other shapes.", "The remaining notes are on the crystal's structure and ground state.", "The ground state's moments on plutonium are the spins alone, without the orbital moments that spin–orbit coupling brings. The real moments on plutonium, and their order, may be quite different, or they may vanish.", "A distortion to a lower symmetry strains the crystal by up to 0.4% and shifts atoms by up to 0.02 Å, which is averaged out in the structure that is given."], "on_the_method": {"known_error": "We have no test on magnets or on bands as narrow as its electrons' and holes', whose masses depend strongly on the functional, and whose real carriers often hop as small polarons."}}, "run_times": {"this_property": ["r²SCAN single point with band energies, 5 runs (8 atoms, 75 k-points, spin-polarised): from 26 s (bands at 2 k-points) to 38 s (bands at 40 k-points) on 4 vCPUs (Intel Xeon), summing to 2.6 min.", "r²SCAN single point with band energies, 3 runs (8 atoms, 75 k-points, spin-polarised): from 9 s (bands at 201 k-points) to 34 s (bands at 320 k-points) on 16 vCPUs, summing to 67 s.", "BoltzTraP2, band interpolation and Boltzmann transport (8 atoms, 6 bands, 207 irreducible k-points): 8 s on 4 vCPUs (AMD EPYC).", "Together these used 29 vCPU-minutes."]}}